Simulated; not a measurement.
{"formula": "LiRhP", "space_group": "P4/nmm", "property": "relaxed structure and formation energy", "method": {"name": "r²SCAN", "program": "dft", "known_error": "On compounds other than oxides and halides in our tests, it missed measured formation enthalpies by 0.06 eV per atom and volumes by 1.6% on average. Its competing phases and elements may have used any of our builds. Put on one zero, their energies agreed within 0.13 meV per atom in nine of ten, but about one magnetic run in fifty ended in another state."}, "notes": ["A learned potential took the relaxation's first steps, and DFT finished it. No distortion of lower symmetry was looked for, except any that an order of spins or orbitals brings, so the crystal may be unstable against one.", "The hull is built from a list of measured and predicted phases of these elements, in the same method. Most of those were relaxed by a learned potential and then loosely by DFT, which in a few left the potential's cell as it was.", "In our tests the cohesive energies of 22 transition metals missed by 0.4 eV per atom on average, and a compound carries its elements' errors in proportion.", "The states at the Fermi level are averaged over about 0.1 eV.", "The formation energy is relative to bcc Li, fcc Rh and black P (measured enthalpies usually start from red P or else from white P, which lies higher)."], "values": {"formation_energy_eV_per_atom": -0.799, "energy_above_hull_meV_per_atom": 82, "cohesive_energy_eV_per_atom": 4.27, "band_gap_eV": 0.0, "states_at_fermi_level_per_eV_per_atom": 0.68, "unenhanced_sommerfeld_coefficient_mJ_per_K2_per_mol_of_atoms": 1.59, "density_g_per_cm3": 5.21, "volume_Å3_per_atom": 14.97, "magnetic_order": "none", "dimensions_of_bonding": 3, "is_polar": false, "nearest_neighbours_Å": {"Rh–P": 2.36, "Li–P": 2.53}, "neighbours": {"Li": "5 P (1 at 2.53 and 4 at 2.85 Å) and 4 Rh at 2.82 Å [1 more P at 3.35 Å]", "Rh": "4 P at 2.36 Å, 4 Rh at 2.76 Å and 4 Li at 2.82 Å [RhP₄ tetrahedron]", "P": "4 Rh at 2.36 Å and 5 Li (1 at 2.53 and 4 at 2.85 Å)"}, "shortest_distances_of_other_pairs_Å": {"Li–Li": 3.31}, "lowest_mixture_of_other_formulas": [{"formula": "Rh2P", "space_group": "Fm-3m", "share_of_atoms": 0.4, "formation_energy_eV_per_atom": -0.844, "structure_is_from": "the Materials Project"}, {"formula": "Li2RhP2", "space_group": "P4/mbm", "share_of_atoms": 0.333, "formation_energy_eV_per_atom": -0.865, "structure_is_from": "OQMD"}, {"formula": "Li3P", "space_group": "P6_3/mmc", "share_of_atoms": 0.267, "formation_energy_eV_per_atom": -0.799, "structure_is_from": "the Materials Project"}], "energy_above_that_mixture_meV_per_atom": 40}, "structure": {"origin_choice": 2, "cell": {"a": 3.907, "c": 5.884}, "sites": [["Li", "2c", 0.25, 0.25, 0.3454], ["Rh", "2a", 0.75, 0.25, 0], ["P", "2c", 0.25, 0.25, 0.7762]], "relaxed_in": "r²SCAN", "before_relaxation": {"source": "a calculated one, made by putting other elements into a structure from the Materials Project or the Crystallography Open Database and relaxing it with the learned potential PET-OMat", "space_group": "P4/nmm", "origin_choice": 2, "cell": {"a": 3.904, "c": 5.946}, "sites": [["Li", "2c", 0.25, 0.25, 0.3456], ["Rh", "2a", 0.75, 0.25, 0], ["P", "2c", 0.25, 0.25, 0.7737]]}}, "notes_on_the_results": {"notes": ["Through its 5 P, Li shares edges with 8 Li and 4 Rh, and corners with 4 Li (Li–P–Li 151°) and 12 Rh. Through its 4 P, Rh shares edges with 4 Li and 4 Rh, and corners with 12 Li and 4 Rh (Rh–P–Rh 112°).", "The crystal lies 82 meV per atom above another structure of this formula, one built by analogy with a form of ScCoP, in space group Pnma. That structure has a formation energy of −0.881 eV per atom and 13.9 Å³ per atom, and is listed with 12 atoms in its primitive cell. On its own mesh of k-points, that structure's gap is zero in r²SCAN.", "The relaxed crystal is itself among the listed phases, one from Alexandria.", "No lower state came from starting with parallel or opposed spins."]}, "run_times": {"relaxation_and_ground_state": ["The learned potential PET-MAD, first guess at the structure, which DFT may not use (6 atoms): 13 s on 4 vCPUs (AMD EPYC).", "r²SCAN single point, 12 runs: from 6 s (6 atoms, 100 k-points, spin-polarised) to 15 s (12 atoms, 200 k-points, spin-polarised, light settings) on 4 vCPUs (Intel Xeon), summing to 2.0 min.", "r²SCAN single point (12 atoms, 192 k-points, spin-polarised, light settings): 10 s on 16 vCPUs (Intel Xeon).", "r²SCAN relaxation (6 atoms, 392 k-points, 6 steps): 11 s on 4 vCPUs (Intel Xeon).", "r²SCAN relaxation (6 atoms, 972 k-points, 5 steps): 4 s on 16 vCPUs (AMD EPYC).", "r²SCAN single point with band energies (6 atoms, 490 k-points, bands at 233 k-points): 10 s on 4 vCPUs (Intel Xeon).", "Together these used 14 vCPU-minutes."]}}